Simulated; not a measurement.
{"formula": "Ba2Mg3Ag2", "space_group": "C2/m", "property": "orbital make-up of the electronic states", "method": {"name": "r²SCAN, with Löwdin's projections of the states", "program": "our DFT code", "known_error": "In our tests on 61 crystals, our DFT code and VASP agreed within 0.05 eV on a centre and 1 point on a share nine times in ten, but another choice of orbitals often changes a share by 10 to 60% of itself, and typically moves a centre by 0.1 eV, or by 0.3 for an early metal's d and 0.7 for a metal's p."}, "notes": ["Our DFT code projects the states on free atoms' orbitals, made orthogonal by Löwdin's method, and our own script averages over energy, so counts and shares are approximate.", "A shell's centre is the mean energy of the middle 80% of its filled states, over all its element's atoms, and its marks are the means around their 10% and 90% points. Its count includes its share of the bonds, so a formally empty shell has one too.", "Energies are from the Fermi level, and states are counted down to −12 eV, or −17 for Ba 5p. A shell may have gaps between its marks, so its centre is a mean and needn't be a level. Weight in a distant band can pull a mark far out, and the centre too.", "Densities of states are of both spins, and are converged to about 5%, except beside narrow peaks and in dips. Those at the Fermi level are averaged over about 0.1 eV, so beside a steep edge they take in its tail.", "The empty d shell of Ba is projected on for the shares, and not for the counts.", "The d shell of Ba is wide enough to take in part of the neighbours' states, so its weight at the Fermi level can be too high.", "These states are calculated without spin–orbit coupling, which would split Ba 5p."], "caution": "Some of these results are doubtful; see the notes after them.", "structure": {"cell": {"a": 11.685, "b": 4.569, "c": 8.029, "beta": 95.5}, "sites": [["Ba", "4i", 0.3694, 0, 0.6566], ["Mg", "2a", 0, 0, 0], ["Mg", "4i", 0.3313, 0, 0.1245], ["Ag", "4i", 0.0805, 0, 0.6712]], "relaxed_in": "r²SCAN", "starting_structure": "a calculated one from the Alexandria database"}, "values": {"filled_shells": {"Ba 5p": {"electrons_per_atom": 6.0, "centre_eV": -14.13, "lower_mark_eV": -14.3, "upper_mark_eV": -14.0}, "Ag 4d": {"electrons_per_atom": 9.9, "centre_eV": -5.08, "lower_mark_eV": -5.3, "upper_mark_eV": -4.8}}, "states_at_the_fermi_level_per_eV_per_atom": 0.58, "mean_states_per_eV_per_atom_in_ranges_from_the_fermi_level": {"−1.5 to 0 eV": 0.46, "−0.3 to 0 eV": 0.61, "0 to 0.3 eV": 0.57, "0 to 1.5 eV": 0.7}, "shares_at_the_fermi_level_percent": {"Ba 5d": 51, "Ag 4d": 1, "the rest": 47}, "states_at_the_fermi_level_per_eV_per_atom_of_its_element": {"Ba 5d": 1.05, "Ag 4d": 0.029}}, "ground_state": {"method": "r²SCAN", "program": "our DFT code", "energy_above_hull_meV_per_atom": 67, "magnetic_order": "none"}, "notes_on_the_results": {"notes": ["Within 1.5 eV of the Fermi level the density of states, per eV and atom and averaged over about 0.1 eV, is highest (0.85) at +1.15 eV. Within 1.5 eV of the Fermi level it is lowest (0.30) at −0.75 eV.", "The rest of the states lies in shells that aren't named, such as most elements' outer s, or in no orbital, as between the atoms. At the Fermi level it is so large that the named shells are a poor description. Most metals' empty p shells aren't projected on, so their neighbours' counts and shares take in part of that weight.", "The remaining notes are on the crystal's structure and ground state.", "Started from a learned potential's guess instead, DFT relaxes the crystal into another form, with space group C2/m and 29.42 Å³ per atom, which is 6 meV per atom lower.", "Another structure of this formula, one from Alexandria in space group C2/m too but with its atoms arranged differently, lies 48 meV per atom below the crystal."]}, "run_times": {"this_property": ["Our DFT code, r²SCAN single point with density of states, 2 runs (7 atoms, 320 k-points, 2,304-point k-mesh for the density of states): 33 s each on 16 vCPUs (AMD EPYC).", "Of these, the runs added for the analysis of the shells (methods run: r²SCAN) used 8.8 vCPU-minutes.", "Of these, the runs added for the analysis of the Fermi level (methods run: r²SCAN) used 8.8 vCPU-minutes.", "A calculation may also rest on runs that weren't added for it."]}}